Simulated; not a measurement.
{"formula": "CdBe4Te5", "space_group": "I-4m2", "property": "Seebeck coefficient against doping and temperature", "of": {"carriers": "holes"}, "method": {"name": "Boltzmann equation at a constant relaxation time, on HSE06's bands with spin–orbit coupling, as our own script fitted them to its levels and r²SCAN's", "program": "The DFT code and BoltzTraP2 26.3.1", "known_error": "In our only tests with gaps over 1 eV in r²SCAN, on three oxides and TiCoSb, whose gaps reach 2.2 eV, it fell short of all 14 measured coefficients, typically by a third. Our checks add no k-points between the lines that a note describes, so a value can occasionally be off by several times what they show, above all where many bands cross near an edge, as in a supercell."}, "notes": ["Each mass is that of one parabolic band with as many holes and the same conductivity or Seebeck coefficient.", "The values without an axis are for grains of all orientations side by side.", "While one sign of carrier conducts, the coefficient depends on how the relaxation time changes with energy, and not on its length. The second set of values has scattering in proportion to the density of states, which in doped crystals missed measurements by more, nearly always falling short, and sometimes had the wrong sign.", "Doping only moves the Fermi level in the static crystal's bands, which is crude at 10²¹ per cm³. Phonon drag and polarons are left out, and whether the crystal can be so doped or so heated isn't calculated.", "The remaining notes are on the crystal's structure and ground state.", "The gap in r²SCAN+rVV10 is typically 20 to 30% too narrow, by our tests.", "With spin–orbit coupling a gap in r²SCAN+rVV10 is usually too narrow, so it needn't be nearer the real one than the gap without."], "values": {"net_doping_per_cm3": [1e+18, 1e+19, 1e+20, 1e+21], "seebeck_coefficient_microvolt_per_K": {"300 K": [386, 212, 107, 32], "600 K": [536, 344, 178, 63], "900 K": [611, 415, 230, 91]}, "seebeck_coefficient_with_scattering_by_density_of_states_microvolt_per_K": {"300 K": [290, 112, 34, 10], "600 K": [418, 228, 91, 23], "900 K": [502, 307, 142, 42]}, "seebeck_coefficient_by_axis_microvolt_per_K": {"a": {"300 K": [386, 213, 115, 35], "600 K": [546, 354, 189, 68], "900 K": [624, 427, 243, 96]}, "c": {"300 K": [388, 209, 84, -6], "600 K": [505, 311, 136, 1], "900 K": [559, 362, 173, null]}}, "conductivity_over_relaxation_time_1e18_per_ohm_m_s": {"300 K": [0.063, 0.58, 4.5, 32], "600 K": [0.047, 0.46, 4.2, 32], "900 K": [0.041, 0.41, 3.8, 31]}, "conductivity_over_relaxation_time_by_axis_1e18_per_ohm_m_s": {"a": {"300 K": [0.07, 0.63, 5.0, 44], "600 K": [0.054, 0.53, 4.9, 44], "900 K": [0.05, 0.49, 4.8, 43]}, "c": {"300 K": [0.051, 0.47, 3.3, 6.7], "600 K": [0.034, 0.33, 2.6, 7.1], "900 K": [0.024, 0.24, 2.0, 6.9]}}, "fermi_level_below_the_valence_band_top_eV": {"300 K": [-0.04, 0.02, 0.13, 0.4], "600 K": [-0.17, -0.05, 0.1, 0.39], "900 K": [-0.33, -0.15, 0.05, 0.37]}, "conductivity_mass_in_electron_masses": {"300 K": [0.45, 0.49, 0.63, 0.89], "600 K": [0.59, 0.61, 0.68, 0.89], "900 K": [0.69, 0.69, 0.73, 0.91]}, "seebeck_mass_in_electron_masses": {"300 K": [0.43, 0.5, 0.84, 1.1], "600 K": [0.7, 0.72, 0.85, 1.1], "900 K": [0.83, 0.84, 0.89, 1.1]}, "highest_power_factor_over_relaxation_time_1e10_W_per_m_K2_s": {"300 K": 5.3, "600 K": 14, "900 K": 26}, "doping_at_that_power_factor_per_cm3": {"300 K": 1e+20, "600 K": 2e+20, "900 K": 5e+20}, "seebeck_coefficient_at_that_power_factor_microvolt_per_K": {"300 K": 94, "600 K": 133, "900 K": 128}, "with_a_coefficient_of_at_least_100_microvolt_per_K": {"highest_power_factor_over_relaxation_time_1e10_W_per_m_K2_s": {"300 K": 5.3}, "doping_at_that_power_factor_per_cm3": {"300 K": 1e+20}, "seebeck_coefficient_at_that_power_factor_microvolt_per_K": {"300 K": 101}}, "gap_of_these_bands_eV": 2.21}, "structure": {"cell": {"a": 4.074, "c": 29.612}, "sites": [["Cd", "2a", 0, 0, 0], ["Be", "4e", 0, 0, 0.2033], ["Be", "4e", 0, 0, 0.3905], ["Te", "2c", 0, 0.5, 0.25], ["Te", "4f", 0, 0.5, 0.0637], ["Te", "4f", 0, 0.5, 0.6565]], "relaxed_in": "r²SCAN+rVV10", "starting_structure": "a calculated one, made by putting other elements into a structure from the Materials Project or the Crystallography Open Database and relaxing it with the learned potential PET-OMat"}, "ground_state": {"method": "r²SCAN+rVV10", "program": "dft", "energy_above_hull_meV_per_atom": 34, "magnetic_order": "none"}, "notes_on_the_results": {"notes": ["The bands are r²SCAN's, corrected by a fit to HSE06's own levels at 36 k-points. Near the edges the fit misses a point that is left out of it by about 8 meV, on average.", "The bands have a gap of 2.21 eV, against a gap of 1.90 eV in r²SCAN with spin–orbit coupling.", "The sums count the calculated bands' states within 1.2 eV of the band edges, with BoltzTraP2's limit on the Fermi function's argument (fd._FD_XMAX) set to 60. For the second set, our script finds the mean squared velocity at each energy in bins of 0.005 meV, on up to eight randomly shifted k-meshes.", "BoltzTraP2 interpolated the bands from 277 k-points that symmetry leaves distinct, and misses further points near the edges by about 2 meV. The crystal's lattice planes lie up to 14.8 Å apart, so each k-point near a band edge was put on a line of 12 across the zone, at right angles to those planes. As a check, the sums were repeated with lines of half as many, and with a Fourier series that is smoother from one line to the next, each time with other random shifts. That changes the given tables of Seebeck coefficients and conductivities by 4% or less, with a coefficient's size taken as at least 86 μV/K and at most 500. Any that it changes by over 5%, or doesn't give, is null, as is an axis's coefficient wherever its conductivity is. So is any mass or power factor that rests on one, or itself changes by over 10%, or whose best doping isn't settled.", "The highest power factor is sought among the dopings of 10¹⁷ to 10²¹ per cm³ that give the coefficient the carriers' own sign, and leave the Fermi level within 0.5 eV of the gap. At 300 K its coefficient is under 100 μV/K in size, so the carriers' own conduction of heat would leave a poor thermoelectric."]}, "run_times": {"this_property": ["r²SCAN single point, 2 runs (10 atoms): 5 s (49 k-points) and 9 s (243 k-points) on 4 vCPUs.", "r²SCAN single point with band energies, 2 runs (10 atoms, 49 k-points): 5 s (bands at 9 k-points) and 26 s (bands at 33 k-points) on 4 vCPUs (Intel Xeon).", "r²SCAN+SOC single point with band energies, 3 runs (10 atoms, 49 k-points): from 14 s (bands at 30 k-points) to 40 s (bands at 99 k-points) on 16 vCPUs (AMD EPYC), summing to 73 s.", "r²SCAN+SOC single point with band energies, 2 runs (10 atoms, 49 k-points): 19 s (bands at 6 k-points) and 19 s (bands at 4 k-points) on 4 vCPUs (AMD EPYC).", "Gaussian-process model of a hybrid's correction to the bands, 3 runs: 1 to 2 s each on 4 vCPUs (AMD EPYC), summing to 4 s.", "HSE06+SOC single point with band energies, 2 runs (10 atoms, 25 k-points, light settings): 2.1 min (bands at 12 k-points) and 3.1 min (bands at 18 k-points) on 16 vCPUs (AMD EPYC).", "r²SCAN+SOC single point with band energies, 2 runs (10 atoms, 49 k-points): 37 s (bands at 82 k-points) and 42 s (bands at 83 k-points) on 16 vCPUs (Intel Xeon).", "BoltzTraP2, band interpolation and Boltzmann transport, 3 runs (10 atoms, 18 bands): from 10 s (178 irreducible k-points) to 11 s (277 irreducible k-points) on 4 vCPUs (AMD EPYC), summing to 31 s.", "Together these used 2.2 vCPU-hours."]}}